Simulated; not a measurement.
{"formula": "TlTiVO6", "space_group": "P4_2nm", "property": "electric field gradients and quadrupole couplings", "method": {"name": "r²SCAN", "program": "dft", "known_error": "In our tests on 74 crystals, 83 quadrupole couplings of various elements lay typically 10% from the measured ones, and within 25% four times in five, though small ones can be far off."}, "notes": ["The gradients are for atoms at rest. Vzz is the tensor's principal value of largest size. A coupling is the size of eQVzz/h, for the isotope's tabulated quadrupole moment Q (Stone, IAEA, INDC(NDS)-0833, 2021). A site's number counts its element's sites in the structure's order.", "Spin–orbit coupling is left out, which can move the gradients at and beside Tl. In our tests it moved some heavy elements' by next to nothing, and Bi's in Bi₂Se₃ by over half.", "We haven't compared a gradient at Tl with measurement, so the known error doesn't cover it."], "caution": "Some of these results are doubtful; see the notes after them.", "structure": {"cell": {"a": 4.692, "c": 9.23}, "sites": [["Tl", "2a", 0, 0, 0], ["Ti", "2a", 0, 0, 0.3307], ["V", "2a", 0, 0, 0.6695], ["O", "4c", 0.2207, 0.2207, 0.1859], ["O", "4c", 0.175, 0.175, 0.5009], ["O", "4c", 0.2089, 0.2089, 0.801]], "relaxed_in": "r²SCAN", "starting_structure": "a guess, made by putting other elements into a known structure and scaling its cell"}, "values": {"sites": {"Tl": {"Vzz_1e21_V_per_m2": -16.9, "asymmetry": 0.78}, "Ti": {"Vzz_1e21_V_per_m2": 0.91, "asymmetry": 0.32, "isotope": "49Ti", "quadrupole_coupling_size_MHz": 5.44, "highest_NQR_line_MHz": 1.15}, "V": {"Vzz_1e21_V_per_m2": -2.67, "asymmetry": 0.66, "Vzz_axis": "at right angles to c (towards a neighbouring O)", "isotope": "51V", "quadrupole_coupling_size_MHz": 3.36, "highest_NQR_line_MHz": 0.687}, "O1": {"Vzz_1e21_V_per_m2": -5.9, "asymmetry": 0.96, "isotope": "17O", "quadrupole_coupling_size_MHz": 3.65, "highest_NQR_line_MHz": 0.971}, "O2": {"Vzz_1e21_V_per_m2": 7.07, "asymmetry": 0.42, "isotope": "17O", "quadrupole_coupling_size_MHz": 4.38, "highest_NQR_line_MHz": 1.27}, "O3": {"Vzz_1e21_V_per_m2": -6.7, "asymmetry": 0.4, "isotope": "17O", "quadrupole_coupling_size_MHz": 4.15, "highest_NQR_line_MHz": 1.21}}}, "ground_state": {"method": "r²SCAN", "program": "dft", "energy_above_hull_meV_per_atom": 132, "magnetic_order": "none"}, "notes_on_the_results": {"notes": ["By Löwdin's projections, V's d orbitals hold 3.10 electrons, and dxy + dx²−y² − (dxz + dyz)/2 − dz² is −0.08, with z along the axis of Vzz. These counts move charge from anions to cations, so they compare only between sites with like neighbours, and to about 0.03 electron. A positive imbalance makes Vzz more positive, but uneven p orbitals, which aren't counted, often outweigh it.", "Where the asymmetry is near 1, Vzz's sign and axis say little.", "The remaining notes are on the crystal's structure and ground state.", "At its size, the gap in r²SCAN is typically 20 to 40% too narrow, by our tests, and can be under half the real one."]}, "run_times": {"this_property": ["r²SCAN single point with electric field gradients (18 atoms, 192 k-points): 41 s on 4 vCPUs (Intel Xeon).", "r²SCAN single point (18 atoms, 192 k-points): 27 s on 4 vCPUs (Intel Xeon).", "Together these used 4.5 vCPU-minutes."]}}